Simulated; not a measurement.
{"formula": "Ba2CaAu4Ge3", "space_group": "P-4m2", "property": "orbital make-up of the electronic states", "method": {"name": "r²SCAN, with Löwdin's projections of the states", "program": "our DFT code", "known_error": "In our tests on 61 crystals, our DFT code and VASP agreed within 0.05 eV on a centre and 1 point on a share nine times in ten, but another choice of orbitals often changes a share by 10 to 60% of itself, and typically moves a centre by 0.1 eV, or by 0.3 for an early metal's d and 0.7 for a metal's p."}, "notes": ["Our DFT code projects the states on free atoms' orbitals, made orthogonal by Löwdin's method, and our own script averages over energy, so counts and shares are approximate.", "A shell's centre is the mean energy of the middle 80% of its filled states, over all its element's atoms, and its marks are the means around their 10% and 90% points. Its count includes its share of the bonds, so a formally empty shell has one too.", "Energies are from the Fermi level, and states are counted down to −12 eV, or −17 for Ba 5p, Ge 4s and Ge 4p. A shell may have gaps between its marks, so its centre is a mean and needn't be a level. Weight in a distant band can pull a mark far out, and the centre too.", "Densities of states are of both spins, and are converged to about 5%, except beside narrow peaks and in dips. Those at the Fermi level are averaged over about 0.1 eV, so beside a steep edge they take in its tail.", "The rest of the states lies in shells that aren't named, such as most elements' outer s, or in no orbital, as between the atoms. Most metals' empty p shells aren't projected on, so their neighbours' counts and shares take in part of that weight.", "The empty d shells of Ba and Ca are projected on for the shares, and not for the counts.", "The d shells of Ba and Ca are wide enough to take in part of the neighbours' states, so their weight at the Fermi level can be too high.", "These states are calculated without spin–orbit coupling, which would split Au 5d and Ba 5p."], "values": {"filled_shells": {"Ba 5p": {"electrons_per_atom": 6.0, "centre_eV": -13.7, "lower_mark_eV": -13.8, "upper_mark_eV": -13.1}, "Au 5d": {"electrons_per_atom": 9.7, "centre_eV": -4.85, "lower_mark_eV": -5.7, "upper_mark_eV": -3.7}, "Ge 4s": {"electrons_per_atom": 1.7, "centre_eV": -8.31, "lower_mark_eV": -9.9, "upper_mark_eV": -2.6}, "Ge 4p": {"electrons_per_atom": 3.5, "centre_eV": -2.67, "lower_mark_eV": -5.8, "upper_mark_eV": -0.4}}, "states_at_the_fermi_level_per_eV_per_atom": 0.42, "mean_states_per_eV_per_atom_in_ranges_from_the_fermi_level": {"−1.5 to 0 eV": 0.49, "−0.3 to 0 eV": 0.45, "0 to 0.3 eV": 0.42, "0 to 1.5 eV": 0.38}, "shares_at_the_fermi_level_percent": {"Ge 4p": 39, "Ba 5d": 23, "Au 5d": 10, "Ca 3d": 8, "Ge 4s": 3, "the rest": 18}, "states_at_the_fermi_level_per_eV_per_atom_of_its_element": {"Ba 5d": 0.47, "Ca 3d": 0.32, "Au 5d": 0.11, "Ge 4s": 0.04, "Ge 4p": 0.55}}, "structure": {"cell": {"a": 4.644, "c": 11.267}, "sites": [["Ba", "2g", 0, 0.5, 0.2709], ["Ca", "1a", 0, 0, 0], ["Au", "1c", 0.5, 0.5, 0.5], ["Au", "1d", 0, 0, 0.5], ["Au", "2g", 0, 0.5, 0.8477], ["Ge", "1b", 0.5, 0.5, 0], ["Ge", "2g", 0, 0.5, 0.6182]], "relaxed_in": "r²SCAN", "starting_structure": "a calculated one from the Alexandria database"}, "ground_state": {"method": "r²SCAN", "program": "our DFT code", "energy_above_hull_meV_per_atom": 115, "magnetic_order": "none"}, "notes_on_the_results": {"notes": ["Within 1.5 eV of the Fermi level the density of states, per eV and atom and averaged over about 0.1 eV, is highest (0.66) at −0.85 eV. It stays above half of that from −1.43 to +0.53 eV. Within 1.5 eV of the Fermi level it is lowest (0.30) at +0.60 eV."]}, "run_times": {"this_property": ["Our DFT code, r²SCAN single point with density of states, 2 runs (10 atoms, 256 k-points, 1,176-point k-mesh for the density of states): 29 to 65 s each on 16 vCPUs.", "Of these, the runs added for the analysis of the shells (methods run: r²SCAN) used 17 vCPU-minutes.", "Of these, the runs added for the analysis of the Fermi level (methods run: r²SCAN) used 7.7 vCPU-minutes.", "A calculation may also rest on runs that weren't added for it."]}}